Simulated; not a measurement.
{"formula": "FeO", "space_group": "P2_1/m", "property": "the elastic constants, and the bulk, shear and Young's moduli", "method": {"name": "small strains, starting from the crystal as relaxed in revTPSS", "program": "VASP 6.6.1", "run_in": "revTPSS", "as_run": ["VASP strained the relaxed crystal, in revTPSS."], "in_general": "The cell is strained slightly along each independent direction, its atoms are relaxed, and the elastic constants are read from the stresses, in the ground state's own method and magnetic order. The moduli are Hill's means for a dense polycrystal at 0 K. They say how a perfect crystal gives at first, and nothing of when it yields or breaks. Our DFT code, VASP or ABINIT gives the forces and stresses, and our own scripts fit the constants to them. Outside our DFT code they also relax the atoms, and they correct VASP's stress for its cutoff.", "caveats": ["The ground state's runs didn't search the filling of the open d or f shell, so a state of lower energy, perhaps with a gap, may have been missed.", "Real wüstite lacks some of its Fe. This is ideal FeO, starting from the slightly rhombohedral cell that was measured at 10 K."]}, "notes": ["VASP strained the relaxed crystal, in revTPSS."], "caution": "Some of these results are doubtful; see the notes after them.", "structure": {"cell": {"a": 3.005, "b": 2.924, "c": 4.349, "beta": 96.22}, "sites": [["Fe", "2e", 0.2011, 0.25, 0.2133], ["O", "2e", 0.2845, 0.25, 0.723]], "relaxed_in": "revTPSS", "starting_structure": "a measured one from the Crystallography Open Database"}, "values": {"bulk_modulus_in_GPa": null, "shear_modulus_in_GPa": null, "Young's_modulus_in_GPa": null}, "notes_on_the_results": {"notes": ["Stiffness: no reliable result. A strained cell lies 1.8 meV per atom lower than it would if its stress were linear in the strain, so the stresses give no reliable elastic constants. That can happen where a strain lets an open shell's orbitals or spins settle into another state, or where the crystal is near an instability.", "A linear fit to the stresses all the same gives, in GPa, C₁₁ = 293, C₁₂ = 157, C₁₃ = 137, C₂₂ = 289, C₂₃ = 116, C₃₃ = 299, C₄₄ = −47.7, C₅₅ = 62.9, C₆₆ = 60.2, C₁₅ = −2.3, C₂₅ = −17.6, C₃₅ = −7.9, C₄₆ = 59.4 (atoms relaxed under strains of about 2%, x along a and y in the plane of a and b). By those the crystal would be mechanically unstable. These numbers may be far off, and don't count as results."]}, "run_times": {"this_calculation": ["The learned potential PET-OMat, finite-difference Hessian to precondition DFT's relaxation, 9 runs (8 atoms): 8 to 9 s each on 4 vCPUs (Intel Xeon), summing to 80 s.", "VASP, revTPSS relaxation in a fixed cell for the elastic constants, 9 runs (8 atoms, 4,048 k-points, spin-polarised): from 69 min (2 steps) to 8.3 h (12 steps) on 32 vCPUs, summing to 32 h.", "VASP, revTPSS single point for the elastic constants (8 atoms, 4,048 k-points, spin-polarised): 31 min on 32 vCPUs (AMD EPYC).", "Together these used 1050 vCPU-hours."]}}